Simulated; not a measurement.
{"formula": "CaGeSeO6", "space_group": "P-31c", "property": "lattice thermal conductivity", "of": {"temperature_K": 300}, "method": {"name": "the phonons' Boltzmann equation with three-phonon, four-phonon and isotope scattering, and wave-like tunnelling between branches, on forces from r²SCAN", "program": "The DFT code, phono3py 4.13 and FourPhonon 1.3, with our own scripts for the force constants", "known_error": "In our test of r²SCAN near 300 K on 44 crystals that are bonded in three dimensions, it lay typically 13% above single crystals' measured values and 50% above polycrystals', and one in ten was off by a factor of 2."}, "notes": ["The conductivity is a mean over directions, for the perfect lattice as it is at 0 K, whether or not that survives to this temperature.", "The force constants were fitted to the forces in 78 randomly displaced supercells, with Born charges found by perturbation theory with r²SCAN.", "The strongest bonds set the cubic forces' share, which says little of a loosely held atom.", "The carriers' medians are weighted by the heat that each mode carries, and that of the free path needn't be the product of the other two. These medians follow whichever modes still carry the heat, so more scattering can raise them.", "The carriers' speed along a direction is only its part that way, and the figures that name no direction are of the mean.", "Branches are counted from the lowest at each wavevector.", "The phonons' mesh has 405 wavevectors, and a listed mode's share of the heat is that of all its equivalent wavevectors together. The modes nearest Γ also stand for the longer waves that the mesh misses, so their shares, and those of the lowest frequencies, depend on the mesh.", "Tunnelling between branches is in the conductivity, and is left out of the shares of the heat and of the medians.", "The crystal is taken as perfectly ordered, and any mixing of its elements on one kind of site, as in a solid solution, would usually lower the conductivity, and greatly if their masses differ widely.", "Wavevectors q are in the reciprocal axes of the conventional cell.", "The remaining notes are on the crystal's structure and ground state.", "The gap in r²SCAN is typically 20 to 30% too narrow, by our tests."], "structure": {"cell": {"a": 4.873, "c": 10.151}, "sites": [["Ca", "2b", 0, 0, 0], ["Ge", "2c", "1/3", "2/3", 0.25], ["Se", "2d", "2/3", "1/3", 0.25], ["O", "12i", 0.0133, 0.3826, 0.6485]], "relaxed_in": "r²SCAN", "starting_structure": "a calculated one from the Alexandria database"}, "values": {"conductivity_W_per_m_K": 13, "conductivity_by_axis_W_per_m_K": {"a": 16, "b": 16, "c": 6.5}, "isotopically_pure_conductivity_W_per_m_K": 13, "conductivity_in_100_nm_grains_W_per_m_K": 8.5, "conductivity_by_axis_within_one_100_nm_grain_W_per_m_K": {"a": 11, "b": 11, "c": 4.3}, "frequency_below_which_heat_is_carried_in_100_nm_grains_cm-1": {"50%": 113, "90%": 253}, "percent_of_heat_by_the_lowest_three_branches_in_100_nm_grains": 45, "lattice_thermal_diffusivity_mm2_per_s": 5.3, "isochoric_heat_capacity_MJ_per_m3_K": 2.5, "heat_carriers": {"median_free_path_nm": 38, "median_speed_km_per_s": 3.8, "median_lifetime_ps": 10, "percent_of_heat_capacity_that_carries_half_the_heat": 1.4}, "heat_carriers_along_the_best_direction": {"median_speed_km_per_s": 3.2, "median_lifetime_ps": 9.7, "percent_of_heat_capacity_that_carries_half_the_heat": 0.87}, "heat_carriers_along_the_worst_direction": {"median_speed_km_per_s": 2.3, "median_lifetime_ps": 13, "percent_of_heat_capacity_that_carries_half_the_heat": 0.63}, "frequency_below_which_heat_is_carried_cm-1": {"50%": 95, "90%": 203}, "percent_of_heat_by_frequency_cm-1": {"0 to 50": 13, "50 to 100": 40, "100 to 150": 29, "150 to 200": 8, "200 to 250": 4, "250 to 300": 1, "300 to 350": 2, "over 350": 4}, "percent_of_heat_by_branch": {"1": 15, "2": 18, "3": 23, "4": 7, "5": 12, "6": 9, "7 to 54": 15}, "modes_that_carry_the_most_heat": [{"branch": 3, "at": "q = (1/9, 0, 0)", "equivalent_wavevectors": 6, "frequency_cm-1": 72, "speed_km_per_s": 8.0, "lifetime_ps": 34, "percent_of_heat": 9.7}, {"branch": 3, "at": "q = (1/9, 0, 1/5)", "equivalent_wavevectors": 12, "frequency_cm-1": 77, "speed_km_per_s": 7.4, "lifetime_ps": 14, "percent_of_heat": 5.6}, {"branch": 2, "at": "q = (1/9, 0, 1/5)", "equivalent_wavevectors": 12, "frequency_cm-1": 45, "speed_km_per_s": 4.5, "lifetime_ps": 27, "percent_of_heat": 4.0}, {"branch": 1, "at": "q = (1/9, 0, 1/5)", "equivalent_wavevectors": 12, "frequency_cm-1": 40, "speed_km_per_s": 3.8, "lifetime_ps": 30, "percent_of_heat": 3.2}, {"branch": 2, "at": "q = (1/9, 0, 0)", "equivalent_wavevectors": 6, "frequency_cm-1": 41, "speed_km_per_s": 4.7, "lifetime_ps": 26, "percent_of_heat": 2.5}, {"branch": 5, "at": "q = (1/9, 1/9, 0)", "equivalent_wavevectors": 6, "frequency_cm-1": 122, "speed_km_per_s": 7.6, "lifetime_ps": 13, "percent_of_heat": 2.3}, {"branch": 6, "at": "q = (2/9, 0, 1/5)", "equivalent_wavevectors": 12, "frequency_cm-1": 140, "speed_km_per_s": 6.9, "lifetime_ps": 8.3, "percent_of_heat": 2.1}, {"branch": 5, "at": "q = (1/9, 1/9, 1/5)", "equivalent_wavevectors": 6, "frequency_cm-1": 117, "speed_km_per_s": 6.8, "lifetime_ps": 16, "percent_of_heat": 2.1}], "heat_capacity_weighted_anharmonic_linewidth_percent_of_frequency": 0.96, "cubic_forces_at_classical_thermal_displacements_percent_of_harmonic": 11, "four_phonon_percent_of_heat_carrying_phonons_scattering": 3, "tunnelling_percent_of_conductivity": 3}, "ground_state": {"method": "r²SCAN", "program": "dft", "energy_above_hull_meV_per_atom": 83, "magnetic_order": "none"}, "notes_on_the_results": {"notes": ["The conductivity would be 3% higher without four-phonon scattering, and 1% higher in the relaxation-time approximation.", "Our own correction for the longest sound waves, which phono3py's mesh samples poorly, gives 13% of the conductivity.", "The grains' walls are taken to scatter every phonon. The conductivity in grains includes 0.34 W/(m K) of tunnelling, which was calculated again with the walls' scattering added to the modes' widths. The values by axis within one grain include tunnelling.", "By the fitted force constants, the lowest optical mode at Γ is 79 cm⁻¹, moving the atoms mostly perpendicular to c, with 38% of its kinetic energy on O, 32% on Se and 30% on Ge; and the lowest mode of the waves that double the cell, at A, is 53 cm⁻¹, moving the atoms mostly perpendicular to c, with 35% of its kinetic energy on O, 29% on Se and 27% on Ge. A mode can be low because its atoms are heavy, so these shares needn't show which atom is held most loosely.", "A separate calculation of its harmonic spectrum, by frozen waves, found no imaginary mode at its own wavevectors."]}, "run_times": {"this_property": ["Drawing of randomly displaced supercells: 2 s on 4 vCPUs (AMD EPYC).", "r²SCAN single point, 66 runs: from 5 s (72 atoms, 6 k-points) to 25 s (90 atoms, 2×2×2 k-mesh) on 16 vCPUs, summing to 17 min.", "r²SCAN single point, 16 runs (54 atoms): from 17 s (6 k-points) to 39 s (2×2×2 k-mesh) on 4 vCPUs (Intel Xeon), summing to 6.9 min.", "r²SCAN DFPT permittivity and Born charges with their ground state (18 atoms, 75 k-points, further k-points of its own for the field's response): 20 s on 16 vCPUs (Intel Xeon).", "phono3py and FourPhonon, phonon Boltzmann transport with three-phonon scattering and randomly sampled four-phonon processes, after a fit of force constants to given forces (18 atoms, 405 three-phonon q-points): 4.0 min on 16 vCPUs (AMD EPYC).", "Together these used 6.2 vCPU-hours."]}}